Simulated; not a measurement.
{"title": "GeH₄(g) → GeH₃* + H*, at two bonded surface atoms (bare Ga and bare P) on GaP(110)", "sort": "dissociative adsorption", "process": "epitaxy on GaP from the vapour, or its doping, pretreatment or contamination", "equation": "GeH₄(g) → GeH₃* + H*", "surface": "GaP(110): unreconstructed, and the face of cleavage rather than the usual one of growth. It is clean. The site is two bonded surface atoms (Ga and P), which are bare. In the equation, * marks a group on the surface.", "molecules": ["germane"], "series": [{"series": "dissociative adsorption, as the reaction changes (crystal: GaP; face: (110); cover of the other sites: none; at two bonded surface atoms (bare Ga and bare P))", "what_changes": "the reaction", "here": "GeH₄(g) → GeH₃* + H*"}, {"series": "dissociative adsorption, as the crystal changes (reaction: GeH₄(g) → GeH₃* + H*; face: (110); cover of the other sites: none; site: two bonded surface atoms)", "what_changes": "the crystal", "here": "GaP, at two bonded surface atoms (bare Ga and bare P)"}], "method": {"slab": "The slab has 5 atomic layers, and was built at the bulk's r²SCAN+rVV10 lattice constants. Its lowest layer is held, as is the underside's ending of H. The top's reconstruction and cover were chosen, and weren't tested against others. For this record DFT relaxed all but the 24 held atoms of the slab's 72 (Ga₃₀P₃₀H₁₂), in a periodic cell of 11.53 by 10.87 Å at 90° (1.25 nm²) that is 25 Å high. Any DFT that went into making the slab beforehand, as for its lattice constants, was done in our DFT code, another plane-wave PAW code.", "dft": "Plane-wave PAW DFT in VASP 6.6.1, with a cutoff of 500 eV, a 2×2 mesh of k-points shifted from Γ by 0.5 and 0.5 of a step, Gaussian smearing of 0.02 eV and a dipole correction. Each gas is one molecule in a box, at the same cutoff. The PAW datasets are VASP's Ga_d, Ge_d, H_GW and P_h, whose projectors are applied in real space on slabs. Structures were converged on r²SCAN+rVV10's own forces, to 0.03 eV/Å unless a doubt says otherwise, by our optimiser, in which a learned potential only chooses the next point. Each energy is then a single point from a fresh start, with its total moment held at a whole number. Where a closed shell on a slab had orbitals that polarise easily, or a narrow gap, a start with opposed moments was tried too, and a triplet if that won, if the gap was narrow or, in r²SCAN+rVV10, if one atom had filled and empty levels close together. A molecule with a small gap was tried at other total moments. Other methods began from r²SCAN+rVV10's moments, and on a slab kept an open shell's total. The lowest state is given, and that search can miss a lower one. The values in HSE06-D3(BJ), rev-vdW-DF2 and RPBE are such single points on r²SCAN+rVV10's structures, and not those methods' own minima or saddles. RPBE has no dispersion term, so can put a state that dispersion binds, as it does a large adsorbed molecule, far too high. Short launches in RPBE start each run, seed its spins, and print the charges of r²SCAN+rVV10's orbitals, which they then hold still. Their energies and forces, of which VASP can warn, aren't used.", "search": "Paths were searched with the potential PET-MAD (PET-MAD-S 1.6, learned from r²SCAN without spin), with D3(BJ) added. From 2 choices of reacting atoms it relaxed 99 poses with the bonds half made, tried to climb from 12 of them to saddles, and drove the bonds from 10 other starts, and found 19 paths, repeats included. The choices were of these sorts: GeH₃ goes to the Ga atom and H to the P atom; GeH₃ goes to the P atom and H to the Ga atom. 4 of the lowest paths were then tried in DFT. The record gives one that runs downhill from the gas if there is one, and otherwise the lowest, preferring those without side reactions. Each saddle has a negative curvature in DFT, and was followed down on both sides. A lower path, or another reaction altogether, may exist. Any barrier between the gas and the path's start wasn't searched for in DFT.", "zero_point_terms": "They are harmonic, from the vibrations of 11 atoms at and around the reacting bonds, with all the others held. Each is for r²SCAN+rVV10's own states, and needn't suit a method whose value is between others. DFT's are from central differences of 0.03 Å, which soften the turning of an X–H, so that a free H₂'s or HF's reads up to about 200i cm⁻¹. "}, "known_errors": ["This sort of step missed our check against measurements. Against 3 measured activation energies of hydrides' and HCl's sticking on Si(001) and Ge(001), with zero-point terms added and the lowest of our mechanisms for each, r²SCAN+rVV10 was off by 0.33 eV on average (98% of their mean size), and too low in each. On the same structures the error was 0.26 eV (77%) in HSE06-D3(BJ), 0.21 eV (62%) in rev-vdW-DF2, 0.19 eV (57%) in RPBE. An apparent activation energy of sticking is only a rough measure of the saddle's energy from the gas. These checks, and any counts of repeated searches, are from calculations in our DFT code, another code. On our DFT code's structures for 81 cases, VASP's barriers and energies differed from that code's by a mean 0.016 eV in r²SCAN+rVV10 (1.4% of their mean size), by 0.009 eV or less in HSE06-D3(BJ) and RPBE (under 1%), and by 0.031 eV in rev-vdW-DF2 (3%). In the 38 quickest of 64 cases that were repeated whole, r²SCAN+rVV10's values differed by a median 0.013 eV (1%). But three of those searches ended with another path or site, and had values up to fourfold, or 1.5 eV, apart.", "In 94 random steps of this kind, a second search with two to four times the tries found a path more than 0.1 eV lower, or one with no barrier, in 6, where barriers averaged 1.0 eV. Six slower ones hadn't ended, and neither search can find a mechanism that wasn't among its routes.", "In our DFT code, a finer k-mesh moved barriers and reaction energies by under 0.01 eV on average (under 1%), and by 0.17 eV at most.", "Energies are electronic ones, extrapolated to no smearing, with no zero-point, thermal or entropy terms and no spin–orbit coupling. They hold for this slab and coverage, and the slab's size wasn't varied for this case."], "reacting_bonds": {"site_and_mechanism": "GeH₃ goes to the Ga atom and H to the P atom", "bonds_to_form": ["Ge73–Ga5", "H74–P2"], "bonds_to_break": ["Ge73–H74"]}, "outcome": "One saddle was found on the path.", "values": [{"quantity": "barrier", "definition": "The energy of the saddle less that of the path's start.", "eV": {"r²SCAN+rVV10": 1.21, "HSE06-D3(BJ)": 1.25, "rev-vdW-DF2": 1.17, "RPBE": 1.24}, "agreement": "The slab's 3 methods with dispersion span 0.08 eV, or 7% of r²SCAN+rVV10's value.", "zero_point_term_to_add_eV": {"r²SCAN+rVV10": -0.09}}, {"quantity": "saddle's energy from the gas", "definition": "The energy of the saddle less that of the reactants apart. It's negative where the saddle lies below the gas's level.", "eV": {"r²SCAN+rVV10": 0.81, "HSE06-D3(BJ)": 0.75, "rev-vdW-DF2": 0.82, "RPBE": 1.34}, "agreement": "The slab's 3 methods with dispersion agree on the sign, and span 0.07 eV, or 9% of r²SCAN+rVV10's value. RPBE, without dispersion, has the same sign as r²SCAN+rVV10.", "zero_point_term_to_add_eV": {"r²SCAN+rVV10": -0.06}}, {"quantity": "reverse barrier", "definition": "The energy of the saddle less that of the path's end.", "eV": {"r²SCAN+rVV10": 0.99, "HSE06-D3(BJ)": 1.07, "rev-vdW-DF2": 0.95, "RPBE": 0.92}, "agreement": "The slab's 3 methods with dispersion span 0.12 eV, or 12% of r²SCAN+rVV10's value.", "zero_point_term_to_add_eV": {"r²SCAN+rVV10": -0.09}}, {"quantity": "largest rise", "definition": "Each method's own largest rise from one state to a later one, between the reactants and the products, among the states that it calculated. In r²SCAN+rVV10 it's from the path's start to the saddle.", "eV": {"r²SCAN+rVV10": 1.21, "HSE06-D3(BJ)": 1.25, "rev-vdW-DF2": 1.17, "RPBE": 1.34}, "agreement": "The slab's 3 methods with dispersion span 0.08 eV, or 7% of r²SCAN+rVV10's value.", "zero_point_term_to_add_eV": {"r²SCAN+rVV10": -0.09}}, {"quantity": "adsorption energy", "definition": "The energy of the path's start less that of the reactants apart. It's negative where the gas binds, before it reacts. Only places near the reacting sites were searched.", "eV": {"r²SCAN+rVV10": -0.41, "HSE06-D3(BJ)": -0.5, "rev-vdW-DF2": -0.35, "RPBE": 0.1}, "agreement": "The slab's 3 methods with dispersion agree on the sign, and span 0.15 eV, or 37% of r²SCAN+rVV10's value. RPBE, without dispersion, has the opposite sign to r²SCAN+rVV10.", "zero_point_term_to_add_eV": {"r²SCAN+rVV10": 0.03}}, {"quantity": "reaction energy", "definition": "The energy of the path's end less that of the reactants apart. It's negative where the step releases energy. The product is the minimum in which this path ends, and may not be the lowest.", "eV": {"r²SCAN+rVV10": -0.18, "HSE06-D3(BJ)": -0.33, "rev-vdW-DF2": -0.13, "RPBE": 0.42}, "agreement": "The slab's 3 methods with dispersion agree on the sign, and span 0.20 eV, or 111% of r²SCAN+rVV10's value. RPBE, without dispersion, has the opposite sign to r²SCAN+rVV10.", "zero_point_term_to_add_eV": {"r²SCAN+rVV10": 0.03}}, {"quantity": "reaction energy to the lowest product found", "definition": "The same equation's energy, to the lowest product of a separate search over sites and conformers, which a learned potential proposed and DFT relaxed. No path to that product was calculated. This case's series take this value. Its route or site, before it relaxed: GeH₃ goes to the P atom and H to the Ga atom. In it P2 is bonded to Ge73, Ga4, Ga14 and Ga5; Ga5 is bonded to H74, P3, P17 and P2; Ge73 is bonded to H77, H76, H75 and P2; H74 is bonded to Ga5.", "eV": {"r²SCAN+rVV10": -0.95, "HSE06-D3(BJ)": -1.09, "rev-vdW-DF2": -0.83, "RPBE": -0.19}, "agreement": "The slab's 3 methods with dispersion agree on the sign, and span 0.26 eV, or 27% of r²SCAN+rVV10's value. RPBE, without dispersion, has the same sign as r²SCAN+rVV10."}], "rate_constants": {"about": "log₁₀ of rates in s⁻¹ over one saddle at one site, by harmonic transition-state theory. Each takes its method's energies, and r²SCAN+rVV10's quantum vibrations of the atoms that the zero-point terms cover, with those under 50 cm⁻¹ raised to that. The spread is that of the methods with dispersion. It isn't the whole error, since tunnelling, other paths, anharmonic motion and the other atoms' entropy are left out. None is given where a barrier is too low for the theory, or from a molecule that the method binds by under 3kT. They haven't been checked against measurements, and aren't rates of growth or etching.", "tables": [{"of": "From the gas over the saddle. It's for a free site and an ideal gas at 1 Torr, and holds while adsorbed molecules mostly desorb again. None is given where they would mostly fill the site.", "rates": [{"celsius": 400, "log10_per_second": {"r²SCAN+rVV10": -2.6, "HSE06-D3(BJ)": -2.1, "rev-vdW-DF2": -2.7, "RPBE": -6.6}, "spread_in_decades": 0.6}, {"celsius": 550, "log10_per_second": {"r²SCAN+rVV10": -1.4, "HSE06-D3(BJ)": -1.0, "rev-vdW-DF2": -1.5, "RPBE": -4.7}, "spread_in_decades": 0.5}, {"celsius": 700, "log10_per_second": {"r²SCAN+rVV10": -0.5, "HSE06-D3(BJ)": -0.2, "rev-vdW-DF2": -0.6, "RPBE": -3.3}, "spread_in_decades": 0.4}]}, {"of": "From the path's start over the saddle. The molecule can desorb instead, so this doesn't rank gases by how readily they react.", "rates": [{"celsius": 400, "log10_per_second": {"r²SCAN+rVV10": 4.1, "HSE06-D3(BJ)": 3.8, "rev-vdW-DF2": 4.4, "RPBE": null}, "spread_in_decades": 0.6}, {"celsius": 550, "log10_per_second": {"r²SCAN+rVV10": 5.7, "HSE06-D3(BJ)": 5.4, "rev-vdW-DF2": 5.9, "RPBE": null}, "spread_in_decades": 0.5}, {"celsius": 700, "log10_per_second": {"r²SCAN+rVV10": 6.8, "HSE06-D3(BJ)": 6.6, "rev-vdW-DF2": 7.0, "RPBE": null}, "spread_in_decades": 0.4}]}, {"of": "Backwards from the path's end over the saddle.", "rates": [{"celsius": 400, "log10_per_second": {"r²SCAN+rVV10": 5.8, "HSE06-D3(BJ)": 5.2, "rev-vdW-DF2": 6.1, "RPBE": 6.3}, "spread_in_decades": 0.9}, {"celsius": 550, "log10_per_second": {"r²SCAN+rVV10": 7.1, "HSE06-D3(BJ)": 6.6, "rev-vdW-DF2": 7.4, "RPBE": 7.5}, "spread_in_decades": 0.8}, {"celsius": 700, "log10_per_second": {"r²SCAN+rVV10": 8.0, "HSE06-D3(BJ)": 7.6, "rev-vdW-DF2": 8.2, "RPBE": 8.4}, "spread_in_decades": 0.6}]}]}, "notes": ["HSE06-D3(BJ)'s exact exchange is on VASP's coarser grid (PRECFOCK = Fast). "], "states": {"about": "All of these are r²SCAN+rVV10's, unless a key names another method. An atom's number is its place in the cell, and a bonded neighbour is any atom within about 1.3 times the sum of the covalent radii, which at a saddle can be a mere contact. Energies count from the surface before the step, with any arriving gas far away. An imaginary wavenumber is from DFT's curvature along a direction that the optimiser's model gave, so its size is roughly a lower limit. Stiff vibrations are the harmonic ones above 1300 cm⁻¹, of the atoms around the reacting bonds alone. A slab's gap and edges are those of the whole thin slab at its k-points, surface states and underside included, so they aren't the material's own. Those points omit Γ, so they can overstate even the slab's gap, and serve only to compare states. Where a molecule has no bound empty level, its LUMO is a state of its box. The dipole is the whole cell's, and is positive where its positive end is on top. Bader's charges are from VASP's smooth valence density, in basins that critic2 found, and in tests lay up to 0.23 e from those of our DFT code (about 6% of Si's, and 10% of H's). ", "in_order": [{"state": "the surface before the step", "is": "a minimum", "bonded_neighbours_Å": {"P2": "Ga5 2.31, Ga4 2.31, Ga14 2.37", "Ga5": "P2 2.31, P3 2.31, P17 2.32"}, "bader_charges_e": {"P2": -0.77, "Ga5": 0.8}, "gap_eV": {"r²SCAN+rVV10": 1.87, "HSE06-D3(BJ)": 2.34}, "band_edges_from_the_vacuum_eV": {"r²SCAN+rVV10": {"highest_filled": -5.79, "lowest_empty": -3.92}, "HSE06-D3(BJ)": {"highest_filled": -6.03, "lowest_empty": -3.69}}, "dipole_e_Å": -0.24}, {"state": "the arriving gas", "is": "a molecule of GeH₄", "lengths_Å": {"Ge73–H74": 1.52}, "stiff_vibrations_per_cm": [2158, 2172, 2174, 2178], "bonded_neighbours_Å": {"Ge73": "H74 1.52, H75 1.52, H76 1.52, H77 1.52", "H74": "Ge73 1.52"}, "bader_charges_e": {"Ge73": 1.25, "H74": -0.31}, "homo_lumo_gap_eV": {"r²SCAN+rVV10": 8.41, "HSE06-D3(BJ)": 8.65}}, {"state": "the path's start", "is": "a minimum", "energy_eV": -0.41, "lengths_Å": {"Ge73–Ga5": 3.33, "H74–P2": 3.38, "Ge73–H74": 1.56}, "stiff_vibrations_per_cm": [1960, 2161, 2187, 2198], "bonded_neighbours_Å": {"P2": "Ga4 2.31, Ga5 2.33, Ga14 2.37", "Ga5": "P2 2.33, P3 2.33, P17 2.33", "Ge73": "H77 1.52, H75 1.52, H76 1.52, H74 1.56", "H74": "Ge73 1.56"}, "bader_charges_e": {"P2": -0.78, "Ga5": 0.83, "Ge73": 1.27, "H74": -0.37, "sum over the atoms from the gas": 0.04}, "gap_eV": {"r²SCAN+rVV10": 1.9, "HSE06-D3(BJ)": 2.37}, "dipole_e_Å": 0.02}, {"state": "the saddle", "is": "a saddle", "energy_eV": 0.81, "lengths_Å": {"Ge73–Ga5": 2.63, "H74–P2": 1.76, "Ge73–H74": 1.96}, "angles_deg": {"H74–Ge73–Ga5": 41, "Ge73–H74–P2": 164}, "imaginary_wavenumber_per_cm": 767, "stiff_vibrations_per_cm": [1386, 2101, 2133, 2138], "bonded_neighbours_Å": {"P2": "H74 1.76, Ga4 2.31, Ga14 2.37, Ga5 2.59", "Ga5": "H74 1.72, P3 2.31, P17 2.32, P2 2.59, Ge73 2.63", "Ge73": "H77 1.53, H75 1.53, H76 1.53, H74 1.96, Ga5 2.63", "H74": "Ga5 1.72, P2 1.76, Ge73 1.96"}, "bader_charges_e": {"P2": -0.68, "Ga5": 0.77, "Ge73": 0.88, "H74": -0.15, "sum over the atoms from the gas": -0.13}, "gap_eV": {"r²SCAN+rVV10": 1.91, "HSE06-D3(BJ)": 2.37}, "dipole_e_Å": -0.19}, {"state": "the path's end", "is": "a minimum", "energy_eV": -0.18, "lengths_Å": {"Ge73–Ga5": 2.42, "H74–P2": 1.44, "Ge73–H74": 3.74}, "stiff_vibrations_per_cm": [2097, 2118, 2140, 2250], "bonded_neighbours_Å": {"P2": "H74 1.44, Ga4 2.32, Ga14 2.37, Ga5 2.68", "Ga5": "P3 2.33, P17 2.38, P2 2.68, Ge73 2.42", "Ge73": "H77 1.53, H75 1.53, H76 1.53, Ga5 2.42", "H74": "P2 1.44"}, "bader_charges_e": {"P2": -0.18, "Ga5": 0.7, "Ge73": 0.85, "H74": -0.44, "sum over the atoms from the gas": -0.51}, "gap_eV": {"r²SCAN+rVV10": 1.95, "HSE06-D3(BJ)": 2.43}, "dipole_e_Å": -0.24}]}, "structures": {"about": "Positions in Å of the reacting groups and the atoms that hold them, with the vacuum along +z. The slab is periodic in its plane, so two bonded atoms may be printed a cell apart. The minima and saddles are r²SCAN+rVV10's.", "the path's start": "P2 3.85 1.14 15.17; P3 7.69 1.13 15.16; Ga4 1.93 2.27 14.57; Ga5 5.77 2.35 14.65; Ga14 3.85 -0.04 13.12; P17 5.77 4.02 13.03; Ge73 6.32 3.91 17.54; H74 5.78 3.77 16.09; H75 5.85 5.27 18.03; H76 5.70 2.77 18.34; H77 7.83 3.80 17.48", "the saddle": "P2 3.78 1.08 15.16; P3 7.70 1.08 15.18; Ga4 1.88 2.25 14.57; Ga5 5.92 2.51 14.80; Ga14 3.86 -0.04 13.07; P17 5.75 4.01 13.04; Ge73 5.58 3.58 17.17; H74 4.62 2.42 15.92; H75 4.20 4.07 17.62; H76 6.08 2.53 18.16; H77 6.54 4.77 17.12", "the path's end": "P2 3.85 1.31 14.92; P3 7.69 1.13 15.19; Ga4 1.77 2.29 14.57; Ga5 6.07 2.81 15.12; Ga14 3.82 -0.11 13.03; P17 5.82 4.02 13.08; Ge73 5.33 3.75 17.22; H74 4.25 2.29 13.95; H75 3.80 3.89 17.22; H76 5.69 2.72 18.30; H77 5.95 5.09 17.61"}, "run_times": ["relaxations with the learned potential PET-MAD and D3(BJ) (72 atoms): 32 s on 8 vCPUs (AMD EPYC).", "search for the step's paths with the learned potential PET-MAD and D3(BJ) (77 atoms): 808 s on 16 vCPUs (AMD EPYC).", "r²SCAN+rVV10 relaxation in VASP, with the learned potential PET-MAD choosing the steps, 6 runs (72 to 77 atoms): 580 to 2,505 s each on 32 vCPUs (AMD EPYC, Intel Xeon).", "r²SCAN+rVV10 single point in VASP, after a rough start in RPBE, 9 runs (72 to 77 atoms): 336 to 648 s each on 32 vCPUs (AMD EPYC, Intel Xeon).", "r²SCAN+rVV10 relaxation of a molecule in VASP, with the learned potential PET-MAD choosing the steps (5 atoms): 126 s on 8 vCPUs (Intel Xeon).", "r²SCAN+rVV10 single point of a molecule in VASP, after a rough start in RPBE (5 atoms): 117 s on 8 vCPUs (AMD EPYC).", "r²SCAN+rVV10 search for saddles and their ends in VASP, with the learned potential PET-MAD choosing the steps (77 atoms): 13,972 s on 32 vCPUs (AMD EPYC).", "rev-vdW-DF2 single point of a molecule in VASP, after a rough start in RPBE (5 atoms): 62 s on 8 vCPUs (AMD EPYC).", "RPBE single point of a molecule in VASP, after a rough start in RPBE (5 atoms): 32 s on 8 vCPUs (AMD EPYC).", "HSE06-D3(BJ) single point of a molecule in VASP, after a rough start in RPBE (5 atoms): 39 s on 8 vCPUs (AMD EPYC).", "rev-vdW-DF2 single point in VASP, after a rough start in RPBE, 5 runs (72 to 77 atoms): 242 to 523 s each on 32 vCPUs (AMD EPYC, Intel Xeon).", "RPBE single point in VASP, after a rough start in RPBE, 5 runs (72 to 77 atoms): 144 to 336 s each on 32 vCPUs (AMD EPYC, Intel Xeon).", "HSE06-D3(BJ) single point in VASP, after a rough start in RPBE, 5 runs (72 to 77 atoms): 1,901 to 2,727 s each on 32 vCPUs (AMD EPYC, Intel Xeon).", "r²SCAN+rVV10 force constants by finite differences in VASP, 4 runs (72 to 77 atoms): 8,901 to 14,699 s each on 32 vCPUs (AMD EPYC, Intel Xeon).", "r²SCAN+rVV10 force constants by finite differences in VASP (5 atoms): 943 s on 8 vCPUs (AMD EPYC).", "search for the lowest product with the learned potential PET-MAD and D3(BJ) (77 atoms): 169 s on 16 vCPUs (Intel Xeon)."]}